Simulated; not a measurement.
{"formula": "Nb2AuGa", "space_group": "P4/mmm", "property": "plasma frequency and Fermi velocity", "method": {"name": "r²SCAN", "program": "The DFT code and BoltzTraP2 26.3.1", "known_error": "In our tests on 28 metals, its plasma frequencies missed the measured ones by 13% in the median and were mostly too high, most of all in the magnets Fe and FeSn, at 1.7 and 2.6 times the measured."}, "notes": ["BoltzTraP2 interpolated the bands from 675 irreducible k-points. The sums over the Fermi surface are at 300 K, without spin–orbit coupling. The plasma frequency is Drude's, unscreened. All electrons are taken to have one mean free path λ, which isn't calculated. Correlations that make electrons heavier are left out."], "structure": {"cell": {"a": 3.959, "c": 4.303}, "sites": [["Nb", "2e", 0, 0.5, 0.5], ["Au", "1a", 0, 0, 0], ["Ga", "1c", 0.5, 0.5, 0]], "relaxed_in": "r²SCAN", "starting_structure": "a calculated one from the Alexandria database"}, "values": {"plasma_frequency_eV": 5.21, "rms_fermi_velocity_1e5_m_per_s": 5.34, "resistivity_times_mean_free_path_1e-16_ohm_m2": 10.3, "lowest_plasma_frequency_eV": 4.32, "highest_plasma_frequency_eV": 5.6, "resistivity_times_mean_free_path_along_best_axis_1e-16_ohm_m2": 8.8, "resistivity_times_mean_free_path_along_worst_axis_1e-16_ohm_m2": 15.3}, "ground_state": {"method": "r²SCAN", "program": "dft", "energy_above_hull_meV_per_atom": 74, "magnetic_order": "none"}, "notes_on_the_results": {"notes": ["The plasma frequency is 5.60 eV in the ab plane and 4.32 along c, with a root mean square of 5.21. On their own k-mesh, these sums have 0.61 states per eV and atom at the Fermi level.", "The resistivity times λ is 8.80 × 10⁻¹⁶ Ω m² in the ab plane and 15.3 along c, with a harmonic mean of 10.3."]}, "run_times": {"this_property": ["r²SCAN single point with band energies, 5 runs (4 atoms, 600 k-points): from 9 s (bands at 112 k-points) to 14 s (bands at 675 k-points) on 4 vCPUs (AMD EPYC), summing to 61 s.", "BoltzTraP2, band interpolation and Boltzmann transport, 3 runs (4 atoms, 4 bands): from 7 s (112 irreducible k-points) to 10 s (675 irreducible k-points) on 4 vCPUs (Intel Xeon), summing to 25 s.", "Together these used 5.7 vCPU-minutes."]}}